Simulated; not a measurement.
{"formula": "Pd4BiAs3", "space_group": "Imm2", "property": "relaxed structure and formation energy", "method": {"name": "r²SCAN", "program": "our DFT code", "known_error": "On compounds other than oxides and halides in our tests, it missed measured formation enthalpies by 0.06 eV per atom and volumes by 1.6% on average. Its competing phases and elements may have used any of our builds. Put on one zero, their energies agreed within 0.13 meV per atom in nine of ten, but about one magnetic run in fifty ended in another state."}, "notes": ["A learned potential took the relaxation's first steps, and DFT finished it. No distortion of lower symmetry was looked for, except any that an order of spins or orbitals brings, so the crystal may be unstable against one.", "The values with spin–orbit coupling rest on a further run, with no atom moved. All the others leave it out. In our tests on six compounds, our DFT code and VASP differed by 0.01 eV per atom on average in the coupling's effect on the formation energy.", "The hull is built from a list of measured and predicted phases of these elements, in the same method. Most of those were relaxed by a learned potential and then loosely by DFT, which in a few left the potential's cell as it was.", "In our tests the cohesive energies of 22 transition metals missed by 0.4 eV per atom on average, and a compound carries its elements' errors in proportion.", "Without spin–orbit coupling, which lowers free atoms of Tl, Pb, Bi and Po, the cohesive energy is too high.", "The states at the Fermi level are averaged over about 0.1 eV.", "A label such as Pd1 counts that element's sites, in the structure's order.", "The formation energy is relative to fcc Pd (ferromagnetic in r²SCAN, unlike the real metal; the moments lower that metal by about 10 meV per Pd atom), rhombohedral Bi and black As (not its usual form).", "Our list of phases has no other structure of this formula, so none was compared."], "values": {"formation_energy_eV_per_atom": -0.308, "energy_above_hull_meV_per_atom": 36, "cohesive_energy_eV_per_atom": 3.72, "band_gap_eV": 0.0, "states_at_fermi_level_per_eV_per_atom": 0.42, "unenhanced_sommerfeld_coefficient_mJ_per_K2_per_mol_of_atoms": 0.98, "density_g_per_cm3": 9.66, "volume_Å3_per_atom": 18.47, "magnetic_order": "none", "formation_energy_with_spin_orbit_eV_per_atom": -0.292, "band_gap_with_spin_orbit_eV": 0.0, "states_at_fermi_level_with_spin_orbit_per_eV_per_atom": 0.43, "dimensions_of_bonding": 3, "is_polar": true, "nearest_neighbours_Å": {"Pd–As": 2.45, "Pd–Bi": 2.96}, "neighbours": {"Pd1": "5 As (2 at 2.56, 1 at 2.58 and 2 at 2.67 Å), 4 Pd (1 at 2.80, 1 at 2.98 and 2 at 3.10 Å) and 1 Bi at 3.04 Å", "Pd2": "4 As (1 at 2.45, 1 at 2.56 and 2 at 2.63 Å), 3 Pd (1 at 2.80 and 2 at 3.10 Å) and 2 Bi at 2.96 Å", "Bi": "6 Pd (4 at 2.96 and 2 at 3.04 Å) and 6 As (4 at 3.41 and 2 at 3.51 Å) [4 more As at 3.92 to 3.99 Å]", "As1": "6 Pd (2 at 2.45 and 4 at 2.56 Å)", "As2": "6 Pd at 2.56 to 2.67 Å and 2 Bi at 3.41 Å"}, "shortest_distances_of_other_pairs_Å": {"Bi–Bi": 3.88}, "lowest_mixture_of_other_formulas": [{"formula": "PdAs2", "space_group": "Pa-3", "share_of_atoms": 0.409, "formation_energy_eV_per_atom": -0.345, "structure_is_from": "the Materials Project"}, {"formula": "Pd7As3", "space_group": "R-3", "share_of_atoms": 0.341, "formation_energy_eV_per_atom": -0.376, "structure_is_by_analogy": true}, {"formula": "PdBi", "space_group": "P6_3/mmc", "share_of_atoms": 0.25, "formation_energy_eV_per_atom": -0.298, "structure_is_from": "the Materials Project"}], "energy_above_that_mixture_meV_per_atom": 36}, "structure": {"cell": {"a": 3.881, "b": 12.026, "c": 6.332}, "sites": [["Pd", "4d", 0, 0.1241, 0], ["Pd", "4d", 0, 0.3481, 0.1222], ["Bi", "2a", 0, 0, 0.419], ["As", "2b", 0, 0.5, 0.3807], ["As", "4d", 0, 0.2874, 0.7352]], "relaxed_in": "r²SCAN", "before_relaxation": {"source": "a calculated one, made by putting other elements into a structure from the Materials Project or the Crystallography Open Database and relaxing it with the learned potential PET-OMat", "space_group": "Imm2", "cell": {"a": 3.925, "b": 12.211, "c": 6.266}, "sites": [["Pd", "4d", 0, 0.124, 0], ["Pd", "4d", 0, 0.3451, 0.1315], ["Bi", "2a", 0, 0, 0.4239], ["As", "2b", 0, 0.5, 0.3866], ["As", "4d", 0, 0.2912, 0.736]]}}, "notes_on_the_results": {"notes": ["Through its 5 As, Pd1 shares a face with 1 Pd, edges with 5 Pd and 2 Bi, and corners with 12 Pd (Pd–As–Pd 115 to 146°) and 6 Bi. Through its 4 As, Pd2 shares a face with 1 Pd, edges with 2 Pd and 3 Bi, and corners with 13 Pd (Pd–As–Pd 95 to 129°) and 2 Bi. Through its 6 As, Bi shares faces with 2 Bi, edges with 10 Pd, and corners with 16 Pd.", "No lower state came from starting with parallel spins."]}, "run_times": {"relaxation_and_ground_state": ["Our DFT code, r²SCAN single point, 5 runs (8 atoms): from 15 s (72 k-points, spin-polarised) to 33 s (648 k-points) on 4 vCPUs (AMD EPYC), summing to 1.8 min.", "Our DFT code, r²SCAN relaxation (8 atoms, 240 k-points, 5 steps): 11 s on 16 vCPUs (AMD EPYC).", "Our DFT code, r²SCAN single point with band energies (8 atoms, 320 k-points, bands at 249 k-points): 20 s on 16 vCPUs (AMD EPYC).", "Our DFT code, r²SCAN single point with density of states (8 atoms, 135 k-points, 1,080-point k-mesh for the density of states): 37 s on 4 vCPUs (AMD EPYC).", "Our DFT code, r²SCAN+SOC single point with density of states (8 atoms, 135 k-points, 1,080-point k-mesh for the density of states): 55 s on 16 vCPUs (AMD EPYC).", "Together these used 33 vCPU-minutes."]}}